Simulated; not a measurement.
{"material": "amorphous SiO₂/largely crystalline HfO₂ with an oxide layer of 75% Ce and 25% Al", "family": "dipole layers between amorphous silica and largely crystalline hafnia", "design": {"dopant": "Al", "codopant": "Ce", "share": 75}, "added_cations_1e14_per_cm2": {"Al": 1.81, "Ce": 5.44}, "method": "Learned potentials made this structure. NEP89 quenched the two films, and PET-MAD relaxed them, and then, with every mass set to 25 u, melted the middle of the stack at 5000 K, held it at 3200 K for 4.5 ps, cooled it to 1400 K in 9 ps and then to 100 K, and relaxed it. r²SCAN at 500 eV (PAW, Γ point, dipole correction) then relaxed it for up to 12 steps, towards 0.12 eV/Å. Atoms tagged 0 stayed where the potentials put them, and those tagged 2 moved as one body. The undoped stacks' and crystalline oxides' values were calculated beforehand in the DFT code, with the same PAW files. A threshold shift is the vacuum step of a blank, which is the same stack with a layer of HfO₂, less this stack's.", "check_against_measurements": "This method missed its check: for six elements, differences between mean shifts were 0.32 V off, where 0.25 was allowed and predicting no change gives 0.44. That supports a large change's direction, and not its size. The other quantities are unchecked. Measured with Al alone, in other stacks: +40 mV for each 10¹⁴/cm² (Suarez-Segovia et al., IEEE Electron Device Letters), and +0.12 V for 0.56 nm of its oxide (Zheng et al., IEEE Transactions on Electron Devices, 2022). No measured shift was compared for Ce.", "limits": "There is no silicon channel, gate metal or fixed charge, and the layer was put at the interface by hand. The potentials have no explicit long-range electrostatics. PET-MAD's energies favour large dipoles more than r²SCAN's do, so it probably exaggerates differences between layers. The slab's free faces can set its gap. The melt's height is fixed by an assumed volume for each oxide, which the added thickness mostly repeats.", "note": "This is one small glass. Its step scatters from glass to glass by 0.6 to 1.2 V, depending on the layer, so only the mean of many is a prediction. A state's shares are as the DFT code divides it among the atoms, and another division would give other shares.", "zero_of_the_shifts": "The blank only adds HfO₂ to HfO₂, which should shift nothing, yet its vacuum step lies 0.26 ± 0.05 V from that of the stack with no layer, for an unknown cause. So the zero of these shifts is unsure by about that much, and those from the blank were mostly more negative than the measured ones.", "threshold_shift_of_all_cells_V": {"mean": -0.369, "standard_error": 0.062, "cells": 121, "mean_from_the_stack_with_no_layer": -0.102}, "r2SCAN": {"vacuum_step_hafnia_less_silica_eV": -1.419, "slab_gap_eV": 1.472, "highest_filled_state_shares": {"O": 0.9, "Si": 0.01, "Hf": 0.01, "Ce": 0.08, "Al": 0.0}, "lowest_empty_state_shares": {"O": 0.04, "Si": 0.0, "Hf": 0.0, "Ce": 0.95, "Al": 0.0}, "threshold_shift_V": 0.129, "largest_force_left_eV_per_angstrom": 0.12, "dopants": {"Al": {"effective_coordination_number": 4.87, "oxygen_bond_angstrom": 1.857, "share_of_its_oxygens_on_Si": 0.3, "share_of_its_oxygens_on_Hf": 0.6}, "Ce": {"effective_coordination_number": 4.42, "oxygen_bond_angstrom": 2.209, "share_of_its_oxygens_on_Si": 0.29, "share_of_its_oxygens_on_Hf": 0.62}}, "Si_O_Si_bridges": 39, "oxygens_on_one_Si": 17, "O_O_bonds": 0}, "structure_from_the_learned_potentials": {"cell_angstrom": [10.5, 10.5, 29.0], "elements": "O Si O Si O O O Si Si Si Si O O O O O O O Si O O O O O O O O Si Si O O O Si Si Si Si O O O O O Si O Si Si O O Si O O O Si Si Si O O Si O O O O O O O O O O Si Si O O Si O O O Hf Hf O O O O Hf Hf O O Hf O O O Hf Hf O Hf O O O O O O Hf Hf Hf O Hf Hf O O O O O O O O O Hf Hf Hf O O O O Hf Hf O O O Hf O O Hf O Hf Hf O Hf O O O O Hf O O O O O Ce O O Ce Ce O Ce Ce Al O O O O Al O O O O O O O Ce", "tags": "00011100100010000111001100100010110000110000111000011111110011111011111012211122112222122111112111222211121111111112222122222211112121212212222211111111111111111111111", "positions_angstrom": [[5.39, 8.342, 5.678], [2.246, 3.444, 5.762], [2.34, 6.485, 7.746], [9.077, 8.054, 15.451], [8.603, 4.517, 11.723], [9.367, 0.943, 19.386], [1.194, 2.421, 5.044], [0.856, 8.887, 6.26], [8.473, 4.128, 13.289], [4.861, 2.137, 6.376], [2.404, 6.354, 6.117], [0.125, 1.775, 7.369], [1.43, 2.358, 12.27], [1.341, 10.381, 5.823], [5.27, 7.155, 7.993], [6.27, 3.005, 6.388], [5.158, 4.375, 8.236], [3.261, 4.174, 9.786], [1.801, 1.27, 11.105], [5.686, 4.32, 14.024], [3.773, 2.955, 5.469], [7.704, 4.504, 8.272], [5.778, 8.142, 12.928], [4.915, 2.243, 12.76], [3.962, 6.274, 5.748], [1.108, 8.76, 7.858], [10.182, 7.649, 9.181], [6.443, 4.4, 7.241], [5.823, 9.786, 6.291], [7.312, 9.922, 5.702], [9.027, 9.743, 10.368], [1.628, 7.661, 5.522], [5.975, 2.743, 13.858], [4.831, 1.382, 11.414], [0.986, 2.712, 8.349], [5.941, 8.342, 8.849], [6.418, 5.698, 6.249], [5.719, 9.681, 7.92], [2.317, 7.021, 10.089], [5.815, 6.826, 15.165], [4.353, 1.982, 7.927], [0.433, 1.247, 5.866], [5.031, 0.62, 5.818], [8.786, 10.09, 6.255], [6.114, 8.304, 14.524], [5.209, 8.378, 10.294], [0.902, 10.425, 11.271], [1.553, 7.498, 8.759], [9.752, 8.802, 5.992], [9.444, 0.815, 5.403], [1.853, 4.984, 5.426], [2.695, 5.466, 10.693], [9.342, 4.68, 8.062], [9.75, 0.261, 11.369], [8.03, 5.147, 14.439], [1.24, 5.004, 11.189], [4.897, 8.953, 11.812], [5.247, 2.421, 10.234], [0.121, 3.906, 8.996], [8.699, 10.322, 7.871], [7.564, 8.105, 8.939], [7.592, 2.714, 13.432], [3.334, 0.897, 11.098], [9.909, 5.412, 6.863], [1.549, 1.95, 9.636], [2.088, 3.343, 7.36], [3.73, 5.761, 11.885], [9.002, 8.895, 9.001], [4.417, 3.217, 9.075], [10.095, 3.769, 13.525], [3.37, 8.848, 12.383], [5.295, 6.881, 6.391], [6.256, 0.523, 20.312], [7.853, 0.628, 23.952], [7.525, 9.378, 22.138], [4.589, 5.904, 19.685], [7.587, 0.426, 18.659], [1.011, 3.863, 16.119], [10.294, 0.633, 23.901], [4.996, 9.384, 21.942], [6.949, 2.392, 18.74], [1.384, 2.484, 14.468], [1.162, 4.128, 22.427], [2.602, 4.126, 23.954], [5.043, 7.632, 23.9], [8.999, 5.878, 23.527], [6.052, 5.959, 18.344], [7.853, 4.128, 23.956], [2.276, 2.378, 22.139], [5.078, 2.324, 19.724], [7.301, 7.607, 18.527], [3.734, 0.624, 19.855], [0.246, 2.43, 19.656], [7.591, 4.57, 16.763], [2.603, 0.627, 23.953], [2.556, 4.273, 14.168], [10.144, 1.771, 15.188], [8.555, 9.05, 19.227], [7.525, 2.379, 22.14], [3.747, 5.877, 23.528], [3.748, 9.376, 23.527], [6.412, 4.129, 22.429], [6.144, 9.326, 18.266], [10.422, 5.806, 19.683], [10.374, 9.508, 19.841], [2.275, 9.378, 22.139], [4.628, 1.95, 17.724], [6.126, 7.66, 20.318], [9.514, 3.866, 18.771], [1.023, 4.21, 20.331], [1.671, 2.046, 18.325], [6.188, 4.204, 20.33], [1.838, 0.377, 14.112], [2.489, 7.637, 15.204], [7.511, 4.342, 18.734], [1.162, 0.628, 22.428], [8.999, 2.378, 23.529], [10.294, 4.133, 23.898], [10.248, 2.385, 21.943], [8.465, 6.132, 19.436], [7.854, 7.628, 23.953], [1.163, 7.628, 22.425], [8.998, 9.378, 23.528], [2.603, 7.626, 23.951], [10.247, 9.387, 21.942], [10.246, 5.887, 21.942], [4.836, 9.386, 19.822], [7.74, 8.604, 14.618], [0.685, 7.625, 20.253], [4.488, 0.674, 16.148], [2.275, 5.876, 22.139], [10.389, 3.629, 11.461], [6.412, 7.628, 22.427], [7.838, 0.419, 16.736], [6.412, 0.627, 22.427], [3.046, 1.96, 15.611], [7.525, 5.877, 22.141], [10.294, 7.633, 23.898], [3.878, 3.943, 19.415], [3.748, 2.377, 23.529], [4.998, 2.384, 21.945], [5.043, 4.132, 23.9], [5.044, 0.629, 23.9], [4.996, 5.886, 21.944], [8.416, 7.442, 16.815], [8.555, 0.585, 14.812], [1.139, 0.596, 20.353], [5.955, 1.742, 15.108], [3.177, 3.721, 17.178], [2.339, 7.774, 17.522], [10.039, 9.353, 15.412], [1.547, 9.025, 13.734], [3.785, 5.784, 14.02], [6.429, 5.148, 15.502], [0.457, 6.266, 17.801], [1.157, 9.551, 18.328], [10.041, 6.874, 14.873], [3.213, 5.952, 18.035], [2.349, 0.425, 18.702], [9.6, 1.817, 10.969], [4.712, 4.664, 16.205], [3.453, 9.995, 17.508], [3.624, 7.818, 19.577], [9.396, 10.407, 12.887], [5.575, 10.472, 11.678], [5.269, 9.507, 15.191], [9.853, 5.112, 16.141]]}, "structure_after_r2SCAN": {"cell_angstrom": [10.5, 10.5, 29.0], "elements": "O Si O Si O O O Si Si Si Si O O O O O O O Si O O O O O O O O Si Si O O O Si Si Si Si O O O O O Si O Si Si O O Si O O O Si Si Si O O Si O O O O O O O O O O Si Si O O Si O O O Hf Hf O O O O Hf Hf O O Hf O O O Hf Hf O Hf O O O O O O Hf Hf Hf O Hf Hf O O O O O O O O O Hf Hf Hf O O O O Hf Hf O O O Hf O O Hf O Hf Hf O Hf O O O O Hf O O O O O Ce O O Ce Ce O Ce Ce Al O O O O Al O O O O O O O Ce", "tags": "00011100100010000111001100100010110000110000111000011111110011111011111012211122112222122111112111222211121111111112222122222211112121212212222211111111111111111111111", "positions_angstrom": [[5.39, 8.342, 5.678], [2.246, 3.444, 5.762], [2.34, 6.485, 7.746], [9.308, 8.223, 15.259], [8.779, 4.634, 11.568], [9.704, 1.092, 19.241], [1.194, 2.421, 5.044], [0.856, 8.887, 6.26], [8.642, 4.327, 13.148], [4.861, 2.137, 6.376], [2.404, 6.354, 6.117], [0.125, 1.775, 7.369], [1.531, 2.407, 12.23], [1.341, 10.381, 5.823], [5.27, 7.155, 7.993], [6.27, 3.005, 6.388], [5.158, 4.375, 8.236], [3.318, 4.17, 9.81], [1.909, 1.309, 11.082], [5.893, 4.472, 13.887], [3.773, 2.955, 5.469], [7.704, 4.504, 8.272], [5.944, 8.188, 12.85], [5.12, 2.295, 12.72], [3.962, 6.274, 5.748], [1.108, 8.76, 7.858], [10.205, 7.664, 9.208], [6.443, 4.4, 7.241], [5.823, 9.786, 6.291], [7.312, 9.922, 5.702], [9.09, 9.772, 10.357], [1.628, 7.661, 5.522], [6.186, 2.892, 13.76], [4.962, 1.422, 11.386], [0.986, 2.712, 8.349], [5.941, 8.342, 8.849], [6.418, 5.698, 6.249], [5.719, 9.681, 7.92], [2.379, 7.06, 10.063], [6.048, 7.002, 15.117], [4.353, 1.982, 7.927], [0.433, 1.247, 5.866], [5.031, 0.62, 5.818], [8.786, 10.09, 6.255], [6.339, 8.446, 14.419], [5.207, 8.39, 10.28], [1.016, 10.461, 11.197], [1.553, 7.498, 8.759], [9.752, 8.802, 5.992], [9.444, 0.815, 5.403], [1.853, 4.984, 5.426], [2.809, 5.521, 10.665], [9.335, 4.721, 8.092], [9.866, 0.3, 11.302], [8.208, 5.401, 14.246], [1.363, 5.07, 11.191], [4.993, 8.99, 11.787], [5.357, 2.438, 10.188], [0.121, 3.906, 8.996], [8.699, 10.322, 7.871], [7.567, 8.121, 8.956], [7.791, 2.891, 13.315], [3.445, 0.97, 11.116], [9.926, 5.536, 6.961], [1.631, 1.997, 9.622], [2.088, 3.343, 7.36], [3.883, 5.856, 11.809], [9.011, 8.902, 9.006], [4.451, 3.21, 9.073], [10.237, 3.933, 13.445], [3.495, 8.878, 12.402], [5.295, 6.881, 6.391], [6.599, 0.678, 20.126], [8.218, 0.806, 23.76], [7.889, 9.556, 21.947], [4.955, 6.061, 19.543], [7.926, 0.574, 18.516], [1.288, 4.052, 16.004], [10.658, 0.811, 23.71], [5.361, 9.562, 21.751], [7.289, 2.544, 18.564], [1.645, 2.566, 14.393], [1.527, 4.306, 22.236], [2.966, 4.304, 23.762], [5.408, 7.81, 23.709], [9.363, 6.056, 23.336], [6.373, 6.109, 18.147], [8.217, 4.306, 23.765], [2.64, 2.556, 21.948], [5.427, 2.495, 19.569], [7.616, 7.765, 18.347], [4.075, 0.819, 19.745], [0.559, 2.603, 19.502], [7.888, 4.681, 16.55], [2.967, 0.805, 23.762], [2.765, 4.359, 14.02], [10.416, 1.953, 15.176], [8.912, 9.191, 18.998], [7.89, 2.557, 21.949], [4.112, 6.055, 23.337], [4.113, 9.554, 23.336], [6.777, 4.307, 22.237], [6.476, 9.484, 18.089], [10.742, 5.967, 19.494], [10.704, 9.675, 19.659], [2.639, 9.556, 21.948], [4.912, 2.142, 17.599], [6.476, 7.827, 20.121], [9.829, 4.02, 18.623], [1.369, 4.385, 20.129], [2.004, 2.223, 18.178], [6.55, 4.392, 20.14], [2.003, 0.464, 14.025], [2.694, 7.724, 15.178], [7.841, 4.491, 18.527], [1.526, 0.806, 22.237], [9.363, 2.556, 23.338], [10.658, 4.311, 23.706], [10.612, 2.563, 21.752], [8.795, 6.291, 19.225], [8.218, 7.806, 23.762], [1.527, 7.806, 22.234], [9.363, 9.556, 23.336], [2.967, 7.804, 23.76], [10.611, 9.565, 21.75], [10.611, 6.065, 21.751], [5.156, 9.569, 19.63], [7.956, 8.776, 14.474], [1.041, 7.788, 20.023], [4.773, 0.836, 16.055], [2.64, 6.054, 21.948], [10.526, 3.674, 11.369], [6.777, 7.806, 22.236], [8.075, 0.532, 16.592], [6.776, 0.805, 22.236], [3.3, 2.056, 15.515], [7.89, 6.055, 21.95], [10.658, 7.811, 23.707], [4.22, 4.106, 19.308], [4.112, 2.555, 23.338], [5.362, 2.562, 21.754], [5.407, 4.31, 23.709], [5.408, 0.807, 23.708], [5.361, 6.064, 21.752], [8.716, 7.517, 16.602], [8.778, 0.83, 14.699], [1.495, 0.762, 20.163], [6.228, 1.933, 15.043], [3.416, 3.888, 17.118], [2.62, 7.909, 17.451], [10.274, 9.517, 15.315], [1.633, 9.091, 13.707], [3.992, 5.908, 13.943], [6.664, 5.32, 15.37], [0.761, 6.408, 17.595], [1.48, 9.751, 18.145], [10.298, 7.103, 14.589], [3.508, 6.075, 17.94], [2.678, 0.607, 18.6], [9.71, 1.853, 10.909], [4.929, 4.837, 16.037], [3.825, 10.14, 17.472], [3.971, 7.969, 19.43], [9.561, 10.474, 12.836], [5.679, 10.499, 11.636], [5.507, 9.679, 15.039], [10.14, 5.301, 15.885]]}, "run_times": ["melt and quench of 2 cells with the learned potential PET-MAD, 64 runs (167 atoms): 2,063 to 5,557 s each on 4 vCPUs (AMD EPYC, Intel Xeon).", "r²SCAN relaxation, 128 runs (167 atoms): 404 to 10,695 s each on 16 vCPUs (AMD EPYC, Intel Xeon).", "HSE06 single point, 3 runs (167 atoms): 471 to 1,102 s each on 16 vCPUs (AMD EPYC, Intel Xeon)."]}